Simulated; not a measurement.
{"formula": "CrSbO4", "space_group": "I4_1md", "property": "effective masses", "method": {"name": "r²SCAN+U without spin–orbit coupling or phonons, as the bare bands' conductivity masses, averaged over each edge's carriers at 300 K", "program": "The DFT code and BoltzTraP2 26.3.1"}, "notes": ["A carrier's mass is the harmonic mean over directions.", "The distance to the next band is the least at one k-point, among the states within 0.1 eV of the edge.", "The moments are held in their order, which a real crystal may have lost at 300 K. Another order, even of nearly the same energy, can halve or double a heavy mass.", "These masses can depend strongly on the U, and with the same U two codes differed by a quarter in one of our tests. Real carriers in such a crystal may hop as small polarons, which are left out.", "Coordinates of k are in the reciprocal axes of the conventional cell.", "The remaining notes are on the crystal's structure and ground state.", "In our tests on oxides, the gap in r²SCAN with a U missed measured ones by 0.5 eV on average, and was about as often too wide as too narrow.", "r²SCAN+U can choose the wrong magnetic order, or give one to a crystal that really has none."], "caution": "Some of these results are doubtful; see the notes after them.", "structure": {"cell": {"a": 6.512, "c": 6.127}, "sites": [["Cr", "4a", 0, 0, 0], ["Sb", "4a", 0, 0, 0.4874], ["O", "8b", 0, 0.1917, 0.7415], ["O", "8b", 0, 0.1955, 0.2452]], "relaxed_in": "r²SCAN+U (U = 1 eV on Cr)", "starting_structure": "a calculated one from the Alexandria database"}, "values": {"electron_mass_mₑ": 0.39, "electron_masses_by_direction_mₑ": {"in the ab plane": 0.42, "along c": 0.35}, "electron_density_of_states_mass_mₑ": 0.39, "effective_density_of_conduction_states_at_300_K_per_cm3": 6e+18, "conduction_bottom_at": "Γ", "distance_to_the_next_conduction_band_of_its_spin_eV": 1.57, "hole_mass_mₑ": 3.0, "hole_masses_by_direction_mₑ": {"in the ab plane": 2.7, "along c": 4.2}, "hole_density_of_states_mass_mₑ": 3.1, "effective_density_of_valence_states_at_300_K_per_cm3": 1.3e+20, "valence_top_at": "zone-boundary point k = (1, 0, 0)", "distance_to_the_next_valence_band_of_its_spin_eV": 0.31}, "ground_state": {"method": "r²SCAN+U", "program": "dft", "energy_above_hull_meV_per_atom": 0, "magnetic_order": "antiferromagnetic"}, "notes_on_the_results": {"notes": ["The gap of these bands, 1.53 eV, is well under HSE06's, 2.75, but HSE06 can overstate the gaps of such compounds, so either may be the nearer."], "on_the_method": {"known_error": "We have no test on magnets or on bands as narrow as its holes', whose masses depend strongly on the functional and the U, and whose real carriers often hop as small polarons."}}, "run_times": {"this_property": ["r²SCAN+U single point with band energies, 6 runs (12 atoms, 7×7×7 k-mesh, spin-polarised): from 9 s (bands at 102 k-points) to 47 s (bands at 320 k-points) on 16 vCPUs, summing to 2.5 min.", "BoltzTraP2, band interpolation and Boltzmann transport (12 atoms, 6 bands, 487 irreducible k-points): 34 s on 4 vCPUs (AMD EPYC).", "Together these used 43 vCPU-minutes."]}}